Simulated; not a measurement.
{"formula": "K2Cd(CO3)2", "space_group": "R-3m", "property": "band gap", "method": {"name": "HSE06, without phonons or spin–orbit coupling, but for the values that name the coupling", "program": "dft", "known_error": "In our tests on crystals other than halides to which it gave 4 to 6 eV, HSE06 missed 14 measured band gaps by 0.4 eV on average, nearly always too narrow, and 28 edges of absorption by as much, either way."}, "structure": {"cell": {"a": 5.312, "c": 17.951}, "sites": [["K", "6c", 0, 0, 0.2083], ["Cd", "3a", 0, 0, 0], ["C", "6c", 0, 0, 0.4114], ["O", "18h", 0.1401, 0.8599, 0.587]], "relaxed_in": "r²SCAN", "starting_structure": "a calculated one, made by putting other elements into a structure from the Materials Project or the Crystallography Open Database and relaxing it with the learned potential PET-OMat"}, "values": {"band_gap_eV": 4.6, "gap_type": "direct", "valence_top_at": "Γ", "conduction_bottom_at": "Γ", "least_direct_gap_eV": 4.6, "band_gap_with_spin_orbit_eV": 4.6}, "ground_state": {"method": "r²SCAN", "program": "dft", "energy_above_hull_meV_per_atom": 0, "band_gap_eV": 3.32, "magnetic_order": "none"}, "notes_on_the_results": {"notes": ["Spin–orbit coupling doesn't change the gap in r²SCAN on this structure, and so is taken not to change HSE06's."]}, "run_times": {"this_property": ["HSE06 single point with band energies (11 atoms, 50 k-points, bands at 3 k-points): 14 s on 16 vCPUs (Intel Xeon).", "r²SCAN+SOC single point with band energies (11 atoms, 108 k-points, with a search for the band edges over many further k-points): 5 s on 16 vCPUs (Intel Xeon).", "Together these used 5.1 vCPU-minutes.", "Of these, the runs added for a study of the band edges with spin–orbit coupling (methods run: r²SCAN+SOC) used 80 vCPU-seconds.", "A calculation may also rest on runs that weren't added for it."]}}